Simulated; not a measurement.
{"formula": "RbCaCdBr5", "space_group": "C2/c", "property": "orbital make-up of the electronic states", "method": {"name": "r²SCAN+rVV10, with Löwdin's projections of the states", "program": "our DFT code", "known_error": "In our tests on 61 crystals, our DFT code and VASP agreed within 0.05 eV on a centre and 1 point on a share nine times in ten, but another choice of orbitals often changes a share by 10 to 60% of itself, and typically moves a centre by 0.1 eV, or by 0.3 for an early metal's d and 0.7 for a metal's p."}, "notes": ["Our DFT code projects the states on free atoms' orbitals, made orthogonal by Löwdin's method, and our own script averages over energy, so counts and shares are approximate.", "A shell's centre is the mean energy of the middle 80% of its filled states, over all its element's atoms, and its marks are the means around their 10% and 90% points. Its count includes its share of the bonds, so a formally empty shell has one too.", "In our tests against measurement (in arXiv:1505.05245 and arXiv:2007.11150), r²SCAN put the d states of Zn and Cd 1.6 to 3.2 eV too high.", "Energies are from the valence-band top, and states are counted down to −17 eV. A shell may have gaps between its marks, so its centre is a mean and needn't be a level. Weight in a distant band can pull a mark far out, and the centre too.", "The shares of the highest filled and the lowest empty state are means over any states that are degenerate with them. Those within 0.3 eV can differ, since a flatter band nearby can outweigh that state.", "The empty d shell of Ca is projected on for the shares, and not for the counts.", "The d shell of Ca is wide enough to take in part of the neighbours' states, so its weight in the filled states can be too high.", "These states are calculated without spin–orbit coupling, which would split Br 4p and Rb 4p.", "The remaining notes are on the crystal's structure and ground state.", "The gap of a halide in r²SCAN+rVV10 is typically 25 to 35% too narrow, by our tests."], "caution": "Some of these results are doubtful; see the notes after them.", "values": {"filled_shells": {"Rb 4p": {"electrons_per_atom": 6.0, "centre_eV": -8.93, "lower_mark_eV": -9.0, "upper_mark_eV": -8.9}, "Cd 4d": {"electrons_per_atom": 10.0, "centre_eV": -6.95, "lower_mark_eV": -7.0, "upper_mark_eV": -6.8}, "Br 4p": {"electrons_per_atom": 5.7, "centre_eV": -1.04, "lower_mark_eV": -2.3, "upper_mark_eV": -0.3}}, "shares_within_0.3_eV_of_the_valence_band_top_percent": {"Br 4p": 97, "Ca 3d": 1, "Cd 4d": 1, "the rest": 1}, "shares_within_0.3_eV_of_the_conduction_band_bottom_percent": {"Br 4p": 16, "Ca 3d": 5, "the rest": 79}, "shares_of_the_highest_filled_state_percent": {"Br 4p": 98, "Cd 4d": 1, "the rest": 1}, "shares_of_the_lowest_empty_state_percent": {"Br 4p": 12, "Ca 3d": 5, "the rest": 82}}, "structure": {"cell": {"a": 9.415, "b": 12.684, "c": 10.274, "beta": 111.97}, "sites": [["Rb", "4e", 0, 0.3491, 0.25], ["Ca", "4a", 0, 0, 0], ["Cd", "4e", 0, 0.6833, 0.25], ["Br", "4e", 0, 0.0842, 0.25], ["Br", "8f", 0.1235, 0.2074, 0.6066], ["Br", "8f", 0.1846, 0.4342, 0.9539]], "relaxed_in": "r²SCAN+rVV10", "starting_structure": "a calculated one from the Alexandria database"}, "ground_state": {"method": "r²SCAN+rVV10", "program": "our DFT code", "energy_above_hull_meV_per_atom": 54, "magnetic_order": "none"}, "notes_on_the_results": {"notes": ["The highest energy at which Rb 4p holds most of the states is −8.88 eV, and the next band begins 1.85 eV above that.", "The rest of the states lies in shells that aren't named, such as most elements' outer s, or in no orbital, as between the atoms. At the conduction-band bottom it is so large that the named shells are a poor description. Most metals' empty p shells aren't projected on, so their neighbours' counts and shares take in part of that weight."]}, "run_times": {"this_property": ["Our DFT code, r²SCAN+rVV10 single point with density of states, 2 runs (16 atoms, 48 k-points, 384-point k-mesh for the density of states): 25 s to 1.7 min each on 16 vCPUs.", "Of these, the runs added for the analysis of the shells (methods run: r²SCAN+rVV10) used 6.7 vCPU-minutes.", "Of these, the runs added for the analysis of the band edges (methods run: r²SCAN+rVV10) used 28 vCPU-minutes.", "A calculation may also rest on runs that weren't added for it."]}}